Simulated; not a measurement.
{"material": "amorphous SiO₂/largely crystalline HfO₂ with an oxide layer of 50% Ho and 50% Lu", "family": "dipole layers between amorphous silica and largely crystalline hafnia", "design": {"dopant": "Lu", "codopant": "Ho", "share": 50}, "added_cations_1e14_per_cm2": {"Ho": 3.63, "Lu": 3.63}, "method": "Learned potentials made this structure. NEP89 quenched the two films, and PET-MAD relaxed them, and then, with every mass set to 25 u, melted the middle of the stack at 5000 K, held it at 3200 K for 4.5 ps, cooled it to 1400 K in 9 ps and then to 100 K, and relaxed it. r²SCAN in our DFT code at 500 eV (PAW, Γ point, dipole correction) then relaxed it for up to 12 steps, towards 0.12 eV/Å. Atoms tagged 0 stayed where the potentials put them, and those tagged 2 moved as one body. The undoped stacks' and crystalline oxides' values were calculated beforehand in our DFT code, with the same PAW files. A threshold shift is the vacuum step of a blank, which is the same stack with a layer of HfO₂, less this stack's. The learned potential is poor for open 4f shells, so it melted Y in place of Ho, and only the DFT relaxation tells the two apart. There Ho is trivalent, with its 4f electrons held in the core, so their levels are left out of the gap.", "check_against_measurements": "This method missed its check: for six elements, differences between mean shifts were 0.32 V off, where 0.25 was allowed and predicting no change gives 0.44. That supports a large change's direction, and not its size. The other quantities are unchecked. No measured shift was compared for Ho. No measured shift was compared for Lu.", "limits": "There is no silicon channel, gate metal or fixed charge, and the layer was put at the interface by hand. The potentials have no explicit long-range electrostatics. PET-MAD's energies favour large dipoles more than r²SCAN's do, so it probably exaggerates differences between layers. The slab's free faces can set its gap. The melt's height is fixed by an assumed volume for each oxide, which the added thickness mostly repeats.", "note": "This is one small glass. Its step scatters from glass to glass by 0.6 to 1.2 V, depending on the layer, so only the mean of many is a prediction. A state's shares are as our DFT code divides it among the atoms, and another division would give other shares.", "caution": "Some of these results are doubtful; see the notes after them.", "zero_of_the_shifts": "The blank only adds HfO₂ to HfO₂, which should shift nothing, yet its vacuum step lies 0.26 ± 0.05 V from that of the stack with no layer, for an unknown cause. So the zero of these shifts is unsure by about that much, and those from the blank were mostly more negative than the measured ones. This layer's mean shift is negative from the blank and positive from the stack with no layer, so the calculation doesn't show which way it moves a threshold.", "threshold_shift_of_all_cells_V": {"mean": -0.219, "standard_error": 0.072, "cells": 128, "mean_from_the_stack_with_no_layer": 0.046}, "r2SCAN": {"vacuum_step_hafnia_less_silica_eV": -1.747, "slab_gap_eV": 3.6, "highest_filled_state_shares": {"O": 0.83, "Si": 0.03, "Hf": 0.0, "Ho": 0.0, "Lu": 0.14}, "lowest_empty_state_shares": {"O": 0.42, "Si": 0.0, "Hf": 0.58, "Ho": 0.0, "Lu": 0.0}, "threshold_shift_V": 0.358, "largest_force_left_eV_per_angstrom": 0.078, "dopants": {"Ho": {"effective_coordination_number": 4.7, "oxygen_bond_angstrom": 2.233, "share_of_its_oxygens_on_Si": 0.25, "share_of_its_oxygens_on_Hf": 0.62}, "Lu": {"effective_coordination_number": 4.78, "oxygen_bond_angstrom": 2.173, "share_of_its_oxygens_on_Si": 0.35, "share_of_its_oxygens_on_Hf": 0.47}}, "Si_O_Si_bridges": 44, "oxygens_on_one_Si": 8, "O_O_bonds": 0}, "structure_from_the_learned_potentials": {"cell_angstrom": [10.5, 10.5, 29.0], "elements": "O O O Si O O Si Si O O O O O O Si O O Si Si O O O Si O O Si Si Si Si O O O Si Si O O O O O O O O O Si O Si O O O O O O Si Si Si O Si O Si O Si O O Si O Si Si O O O O O O O Hf O O O Hf O O O Hf O O O O Hf Hf Hf O Hf Hf Hf O Hf Hf O Hf O Hf Hf O O O Hf Hf O O O O O Hf O O O Hf O O O Hf Hf O Hf O Hf Hf O O O O O O O O O Hf O O O O O O O O Ho O O Ho O O O Ho O O Lu O Lu O Ho O Lu O Lu", "tags": "00101011101100111000011000001111010101111000110011001100011111110000110021212221121112122211212111211121221221111212221222212111111222112222121211111111111111111111", "positions_angstrom": [[1.993, 1.491, 8.892], [4.124, 2.274, 7.495], [3.127, 7.982, 14.816], [9.264, 4.665, 5.971], [8.484, 9.148, 10.126], [5.684, 2.677, 5.464], [4.584, 9.594, 9.513], [3.638, 3.237, 11.474], [8.213, 1.192, 10.2], [8.797, 4.752, 7.526], [5.058, 5.705, 10.804], [0.706, 5.57, 9.356], [2.145, 7.383, 7.956], [10.11, 0.345, 8.648], [6.208, 4.573, 11.032], [5.3, 3.282, 11.604], [3.372, 3.388, 9.875], [0.971, 0.713, 7.885], [4.201, 2.12, 5.89], [4.209, 0.537, 5.528], [8.827, 8.846, 5.981], [1.593, 10.188, 12.484], [8.664, 10.483, 9.202], [0.707, 1.694, 6.602], [6.186, 9.282, 5.96], [2.077, 8.446, 6.723], [9.853, 7.606, 6.291], [4.667, 9.713, 6.348], [3.071, 0.131, 11.981], [4.21, 7.547, 12.492], [7.201, 5.06, 12.172], [6.638, 4.29, 9.46], [0.854, 7.152, 8.92], [8.306, 1.205, 11.836], [7.365, 2.613, 7.595], [3.021, 4.203, 12.556], [4.688, 10.034, 7.937], [4.533, 7.994, 9.79], [0.318, 3.965, 11.535], [0.841, 7.975, 10.32], [4.08, 10.023, 13.102], [10.065, 7.369, 7.917], [2.804, 2.816, 5.317], [7.881, 3.848, 8.512], [3.378, 10.182, 10.438], [0.052, 10.051, 12.918], [1.689, 9.894, 7.327], [1.978, 3.761, 7.594], [0.992, 6.68, 12.812], [6.563, 7.84, 11.488], [3.549, 8.567, 6.047], [7.71, 10.076, 7.984], [4.252, 8.521, 13.823], [10.136, 4.834, 10.396], [2.926, 2.761, 8.462], [8.186, 3.61, 5.298], [1.425, 3.113, 6.208], [5.971, 10.084, 10.2], [7.117, 9.25, 10.984], [7.798, 7.235, 15.285], [5.04, 7.248, 11.156], [7.594, 2.356, 12.599], [7.477, 10.229, 12.266], [0.085, 7.346, 11.673], [9.304, 6.249, 5.554], [7.235, 2.443, 5.972], [7.643, 9.903, 6.373], [7.726, 0.898, 5.682], [9.063, 3.821, 9.682], [9.514, 6.236, 11.113], [0.268, 4.088, 5.638], [0.856, 7.983, 5.739], [8.375, 4.828, 23.65], [1.897, 7.754, 19.016], [1.831, 3.075, 23.274], [9.934, 8.454, 20.06], [8.373, 1.328, 23.645], [0.36, 10.076, 21.888], [9.746, 8.325, 22.175], [4.724, 1.369, 20.097], [5.423, 0.096, 17.395], [0.358, 3.077, 21.886], [10.451, 4.007, 16.448], [9.643, 4.586, 14.729], [9.818, 0.846, 12.287], [3.082, 10.083, 21.69], [3.268, 10.156, 18.609], [1.832, 10.076, 23.276], [1.832, 6.574, 23.269], [7.082, 6.576, 23.277], [3.603, 6.007, 17.358], [2.082, 3.149, 19.552], [4.498, 8.328, 22.172], [1.688, 9.908, 19.74], [3.126, 8.328, 23.642], [3.559, 0.891, 16.859], [5.635, 3.044, 19.381], [0.275, 5.963, 17.31], [7.079, 3.075, 23.274], [1.842, 5.257, 19.634], [8.848, 10.099, 19.237], [8.926, 3.092, 19.315], [0.683, 1.327, 23.702], [7.174, 4.289, 19.647], [3.126, 4.825, 23.64], [9.746, 1.326, 22.174], [0.131, 0.263, 16.326], [5.935, 8.33, 23.702], [5.608, 3.075, 21.884], [5.628, 3.125, 17.465], [8.558, 10.292, 17.119], [0.359, 3.277, 18.563], [5.21, 10.046, 19.356], [3.084, 6.578, 21.686], [2.042, 10.362, 16.176], [5.61, 6.578, 21.887], [4.493, 1.325, 22.174], [0.685, 4.829, 23.7], [8.641, 3.261, 17.306], [8.334, 10.076, 21.691], [7.081, 10.076, 23.274], [9.744, 4.826, 22.175], [8.376, 8.326, 23.648], [7.407, 6.222, 19.8], [0.685, 8.323, 23.7], [3.595, 6.476, 19.309], [0.223, 6.525, 19.191], [7.259, 1.658, 19.083], [6.016, 4.06, 14.796], [8.544, 6.908, 18.409], [3.085, 2.622, 17.896], [8.332, 6.576, 21.692], [0.36, 6.575, 21.88], [5.934, 4.826, 23.699], [4.411, 8.307, 20.091], [9.534, 5.025, 20.082], [4.497, 4.826, 22.17], [5.932, 1.325, 23.7], [3.079, 3.072, 21.687], [3.125, 1.328, 23.65], [4.394, 4.625, 20.01], [8.33, 3.08, 21.69], [9.542, 1.292, 20.089], [5.612, 10.077, 21.881], [9.878, 8.658, 12.39], [4.144, 4.048, 16.106], [6.965, 0.865, 14.882], [4.151, 1.99, 15.308], [6.967, 7.851, 17.175], [1.707, 1.312, 20.133], [1.883, 4.697, 15.492], [10.101, 9.982, 14.504], [7.66, 9.38, 14.362], [3.359, 1.718, 12.042], [0.307, 2.112, 15.936], [7.687, 5.286, 14.185], [0.284, 10.173, 18.321], [5.765, 2.224, 13.712], [5.847, 6.663, 18.669], [2.025, 6.808, 16.168], [7.04, 9.151, 19.177], [1.114, 4.679, 13.29], [5.665, 8.64, 14.593], [7.134, 1.636, 16.837]]}, "structure_after_r2SCAN": {"cell_angstrom": [10.5, 10.5, 29.0], "elements": "O O O Si O O Si Si O O O O O O Si O O Si Si O O O Si O O Si Si Si Si O O O Si Si O O O O O O O O O Si O Si O O O O O O Si Si Si O Si O Si O Si O O Si O Si Si O O O O O O O Hf O O O Hf O O O Hf O O O O Hf Hf Hf O Hf Hf Hf O Hf Hf O Hf O Hf Hf O O O Hf Hf O O O O O Hf O O O Hf O O O Hf Hf O Hf O Hf Hf O O O O O O O O O Hf O O O O O O O O Ho O O Ho O O O Ho O O Lu O Lu O Ho O Lu O Lu", "tags": "00101011101100111000011000001111010101111000110011001100011111110000110021212221121112122211212111211121221221111212221222212111111222112222121211111111111111111111", "positions_angstrom": [[1.993, 1.491, 8.892], [4.124, 2.274, 7.495], [3.253, 8.11, 14.817], [9.264, 4.665, 5.971], [8.528, 9.161, 10.101], [5.684, 2.677, 5.464], [4.621, 9.596, 9.501], [3.722, 3.226, 11.424], [8.196, 1.232, 10.114], [8.797, 4.752, 7.526], [5.048, 5.726, 10.789], [0.692, 5.565, 9.309], [2.145, 7.383, 7.956], [10.11, 0.345, 8.648], [6.22, 4.611, 10.912], [5.392, 3.269, 11.465], [3.391, 3.413, 9.852], [0.971, 0.713, 7.885], [4.201, 2.12, 5.89], [4.209, 0.537, 5.528], [8.827, 8.846, 5.981], [1.713, 10.167, 12.457], [8.669, 10.494, 9.174], [0.707, 1.694, 6.602], [6.186, 9.282, 5.96], [2.077, 8.446, 6.723], [9.853, 7.606, 6.291], [4.667, 9.713, 6.348], [3.181, 0.126, 11.948], [4.37, 7.518, 12.568], [7.283, 5.107, 11.961], [6.605, 4.373, 9.338], [0.854, 7.152, 8.92], [8.43, 1.252, 11.727], [7.365, 2.613, 7.595], [3.174, 4.189, 12.546], [4.688, 10.034, 7.937], [4.586, 8.004, 9.813], [0.482, 3.869, 11.385], [0.901, 7.952, 10.321], [4.241, 10.022, 13.027], [10.065, 7.369, 7.917], [2.804, 2.816, 5.317], [7.881, 3.848, 8.512], [3.412, 10.186, 10.402], [0.149, 10.052, 12.763], [1.689, 9.894, 7.327], [1.978, 3.761, 7.594], [1.163, 6.709, 12.806], [6.636, 7.874, 11.478], [3.549, 8.567, 6.047], [7.71, 10.076, 7.984], [4.412, 8.568, 13.838], [10.189, 4.791, 10.366], [2.926, 2.761, 8.462], [8.186, 3.61, 5.298], [1.425, 3.113, 6.208], [6.001, 10.107, 10.189], [7.163, 9.285, 10.949], [7.936, 7.212, 14.999], [5.113, 7.264, 11.17], [7.812, 2.439, 12.512], [7.57, 10.296, 12.192], [0.2, 7.316, 11.684], [9.304, 6.249, 5.554], [7.235, 2.443, 5.972], [7.643, 9.903, 6.373], [7.726, 0.898, 5.682], [9.034, 3.832, 9.705], [9.644, 6.157, 11.215], [0.268, 4.088, 5.638], [0.856, 7.983, 5.739], [8.532, 4.801, 23.288], [2.048, 7.698, 18.527], [1.988, 3.048, 22.912], [10.088, 8.4, 19.719], [8.53, 1.301, 23.283], [0.516, 10.049, 21.526], [9.903, 8.298, 21.813], [4.851, 1.356, 19.752], [5.59, 0.098, 17.092], [0.514, 3.05, 21.524], [10.589, 3.998, 16.184], [9.787, 4.566, 14.468], [9.956, 0.812, 12.035], [3.239, 10.056, 21.328], [3.424, 10.133, 18.271], [1.988, 10.049, 22.914], [1.989, 6.547, 22.907], [7.239, 6.548, 22.915], [3.75, 5.925, 17.032], [2.232, 3.131, 19.211], [4.654, 8.301, 21.81], [1.861, 9.892, 19.398], [3.283, 8.301, 23.28], [3.723, 0.887, 16.541], [5.782, 3.036, 19.044], [0.355, 5.943, 17.014], [7.235, 3.048, 22.912], [1.979, 5.239, 19.311], [8.985, 10.052, 18.898], [9.058, 3.069, 19.005], [0.84, 1.3, 23.34], [7.315, 4.297, 19.297], [3.283, 4.798, 23.278], [9.902, 1.299, 21.812], [0.293, 0.323, 16.07], [6.091, 8.302, 23.34], [5.764, 3.048, 21.522], [5.738, 3.105, 17.137], [8.675, 10.289, 16.815], [0.498, 3.239, 18.259], [5.354, 10.036, 19.026], [3.241, 6.55, 21.324], [2.171, 10.428, 15.868], [5.767, 6.55, 21.526], [4.65, 1.298, 21.812], [0.842, 4.802, 23.338], [8.772, 3.232, 17.004], [8.49, 10.049, 21.329], [7.238, 10.049, 22.912], [9.9, 4.799, 21.813], [8.533, 8.299, 23.286], [7.519, 6.236, 19.435], [0.842, 8.296, 23.338], [3.744, 6.448, 18.954], [0.36, 6.508, 18.873], [7.379, 1.656, 18.798], [6.131, 4.056, 14.542], [8.621, 6.918, 18.045], [3.226, 2.611, 17.564], [8.489, 6.549, 21.33], [0.517, 6.548, 21.518], [6.09, 4.799, 23.337], [4.535, 8.286, 19.74], [9.686, 4.999, 19.732], [4.654, 4.799, 21.808], [6.088, 1.298, 23.338], [3.236, 3.044, 21.325], [3.281, 1.3, 23.288], [4.531, 4.603, 19.668], [8.486, 3.052, 21.328], [9.682, 1.251, 19.736], [5.769, 10.05, 21.519], [9.954, 8.634, 12.335], [4.249, 4.04, 15.765], [7.091, 0.854, 14.636], [4.274, 1.988, 15.001], [6.987, 7.854, 16.821], [1.856, 1.285, 19.788], [1.999, 4.683, 15.295], [10.147, 10.046, 14.323], [7.834, 9.385, 14.205], [3.473, 1.71, 11.997], [0.494, 2.146, 15.609], [7.827, 5.262, 13.955], [0.428, 10.137, 18.017], [5.89, 2.206, 13.485], [5.944, 6.639, 18.308], [2.133, 6.796, 15.987], [7.17, 9.11, 18.854], [1.204, 4.652, 13.16], [5.802, 8.694, 14.669], [7.27, 1.625, 16.554]]}, "notes_on_the_results": {"known_limit": "Where our DFT code holds a lanthanide's 4f shell in the core, it uses pslibrary's PAW files with an added f projector. That projector was set by agreement with VASP, so a repeat in VASP isn't wholly independent. "}, "run_times": ["melt and quench of 2 cells with the learned potential PET-MAD, 64 runs (164 atoms): 3,390 to 8,119 s each on 4 vCPUs (AMD EPYC).", "r²SCAN relaxation in our DFT code, 128 runs (164 atoms): 139 to 1,400 s each on 16 vCPUs (AMD EPYC, Intel Xeon).", "HSE06 single point in our DFT code, 4 runs (164 atoms): 642 to 1,086 s each on 16 vCPUs (AMD EPYC, Intel Xeon)."]}